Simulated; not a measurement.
{"fragment": "Zn(C2H5)(hfac)", "formula": "ZnC7H6O2F6", "abbreviations": {"hfac": "hexafluoroacetylacetonate, C5HO2F6"}, "face": "Ru(0001)", "about": "Part of a network of reactions for the thermal atomic layer deposition of Ru on itself. The slab was cut from the crystal at rev-vdW-DF2's lattice (a = 2.711, c = 4.276 Å), and is 6.4 Å thick, with its lowest 50% of atoms held. In rev-vdW-DF2's tests of this slab with Cl, CO and an adatom, a finer k-mesh than the energies' moved an energy of adsorption by up to 0.01 eV (0.5%), a wider cell (where the site was the same) by 0.01 eV (0.6%), and more held layers by 0.07 eV (3.3%), where the percentages are of those energies' mean size.", "method": "Plane-wave PAW DFT. rev-vdW-DF2 made the structures and vibrations, from starts that learned potentials proposed, and r²SCAN+rVV10, optB88-vdW and RPBE are single points on those structures. optB88-vdW is close kin to rev-vdW-DF2, so their agreement shows little, and RPBE has no dispersion, so it binds large fragments too weakly. A star marks what is adsorbed. Each fragment is alone in its cell on a clean face, where a film that grows is crowded and rough. Energies are electronic, with no zero-point energy unless they say so. The slab is Ru100, with its lowest 50 atoms held, in a cell of 1.59 nm² by 25 Å, with a dipole correction. Its k-mesh is 2×2 shifted for structures and 3×3 shifted for energies, which are extrapolated from a Gaussian smearing of 0.2 eV. Each energy had a search for lower electronic states. rev-vdW-DF2's also tested for a magnet, and the other methods have spin only where it found one. Free molecules and solids were relaxed in rev-vdW-DF2 too, in cells and meshes of their own, and each method has one cutoff for them and the slab. Atoms count as bonded within 1.22 times the sum of their covalent radii plus 0.1 Å, and hollows of different stacking aren't told apart. Wavenumbers are with the slab held still, so by the reduced mass the stretch of a bond to one of its atoms is too low, by up to about half where that atom is much the lighter.", "search": "The learned potential PET-MAD relaxed 112 starts, which were made by docking it at random sites. It then tried 96 changes to the lowest. Another learned potential relaxed 144 more starts. DFT relaxed 4 of the proposed structures.", "known_errors": ["Against 9 binding energies of H, O and small molecules on Ru, Rh and Ir, derived from measurements, the mean absolute error was 0.33 eV (29% of the mean size) in rev-vdW-DF2, 0.49 (43%) in r²SCAN+rVV10, 0.33 (29%) in optB88-vdW and 0.29 (25%) in RPBE. In rev-vdW-DF2, all of them were too strong. RPBE's error is mostly that of NH₃ and two alkanes, which it binds too weakly or not at all. In rev-vdW-DF2, 7 differences between them of over 0.2 eV (0.61 on average) were 25% off, and 100% had the right sign. So rev-vdW-DF2 missed our pass mark (0.2 eV and 25%, with differences under 50% off and 85% right in sign). Trends between faces are barely tested. No measured case had a halogen, a precursor or a large ligand, or was on Mo or a compound.", "In all 26 whole reactions that were checked against tabulated enthalpies (of metal halides, carbonyls and RuO₄), all four methods put the way from the gaseous precursor to the film too far uphill, by a mean 1.6 to 1.9 eV a molecule (47% to 57% of the mean size). Their spread doesn't show this error, and how it's shared among the steps is unknown.", "A random 75 early fragments were searched again, about three times as hard and from another seed. In rev-vdW-DF2 that found a state over 0.1 eV lower (3% of a mean formation energy) in 6 of them, by at most 0.8 eV. The larger ones among them had had about 50 to 65 starts on PET-MAD, where later ones have 112."], "first_starts_that_became_something_else_on_PET-MAD": {"Zn(C2H5)* + hfac*": 8, "Zn(hfac)* + C2H5*": 6, "Zn(CF2C(O)CHC(CF3)O)(C2H5)* + F*": 3}, "adsorption_energy_eV": {"reaction": "Zn(C2H5)(hfac)(g) → Zn(C2H5)(hfac)*", "rev-vdW-DF2": -2.95, "r²SCAN+rVV10": -3.69, "optB88-vdW": -2.99, "RPBE": -0.13, "range": "3.56 eV, 146% of their mean size (0.74 eV without RPBE)", "signs": "agree"}, "formation_energy_eV": {"reaction": "Zn(solid) + 7 CH4(g) + 2 H2O(g) + 6 HF(g) → Zn(C2H5)(hfac)* + 16 H2(g)", "rev-vdW-DF2": 8.32, "r²SCAN+rVV10": 8.59, "optB88-vdW": 7.96, "RPBE": 12.73, "range": "4.77 eV, 51% of their mean size (0.63 eV without RPBE)", "signs": "agree"}, "desorption": {"about": "Whole, by detailed balance with an ideal gas, assuming that every collision sticks with no barrier, on 15 sites a nm². It may react sooner. The adsorbate's atoms vibrate harmonically on a rigid slab, with imaginary modes and those under 50 cm⁻¹ raised to that, which understates the entropy of what is loosely bound.", "°C": [200, 300, 400], "rev-vdW-DF2_zero_point_change_on_adsorbing_eV": -0.08, "free_energy_of_adsorption_at_10_Pa_eV": {"rev-vdW-DF2": [-1.43, -1.11, -0.79], "r²SCAN+rVV10": [-2.17, -1.85, -1.53], "optB88-vdW": [-1.47, -1.15, -0.83]}, "log10_rate_constant_per_s": {"rev-vdW-DF2": [-11.6, -6.1, -2.3], "r²SCAN+rVV10": [-19.5, -12.6, -7.8], "optB88-vdW": [-12.0, -6.5, -2.6], "range": [7.9, 6.5, 5.5]}, "unbound_at_this_structure_or_too_weakly_bound_for_a_rate_in": ["RPBE"]}, "in_rev-vdW-DF2": {"bonded": "Zn to 3 Ru; O to 1 Ru (×2); C to 1 Ru (×3)", "bonds_to_the_slab_Å": {"Zn1–Ru(s)": [2.71, 2.82, 3.0], "O9–Ru(s)": [2.18], "C10–Ru(s)": [2.18], "C11–Ru(s)": [2.23], "C13–Ru(s)": [2.19], "O14–Ru(s)": [2.08]}, "own_bonds_Å": {"Zn1–C2": 1.98, "C2–C5": 1.52, "Zn1–O9": 1.99, "O9–C10": 1.38, "C10–C11": 1.45, "C11–C13": 1.48, "Zn1–O14": 2.14, "C13–O14": 1.4, "C13–C15": 1.53, "C15–F16": 1.36, "C15–F17": 1.35, "C15–F18": 1.37, "C10–C19": 1.52, "C19–F20": 1.38, "C19–F21": 1.35, "C19–F22": 1.35}, "bader_charge_e": -0.98, "bader_charges_e": {"Zn1": 0.84, "C2": -0.24, "C5": 0.03, "O9": -1.06, "C10": 0.47, "C11": -0.12, "C13": 0.43, "O14": -1.03, "C15": 1.72, "F16": -0.64, "F17": -0.64, "F18": -0.62, "C19": 1.7, "F20": -0.63, "F21": -0.61, "F22": -0.64}, "work_function_eV": {"clean": 5.29, "with_it": 5.21}, "d_band_centre_of_the_bonded_atoms_when_clean_eV": -1.46, "largest_move_of_a_slab_atom_Å": 0.12, "wavenumbers_cm-1": "39 43 56 59 59 61 74 79 85 87 96 115 139 176 201 215 217 238 241 271 314 344 352 393 402 461 470 485 501 511 551 568 607 615 638 680 730 767 778 875 882 925 954 962 992 1026 1042 1087 1088 1096 1147 1172 1188 1208 1235 1350 1383 1397 1403 1425 2796 2927 2948 2996 3012 3046", "poses_and_their_eV_above_it_on_the_structures_mesh": [["Zn to 3 Ru; O to 1 Ru (×2); C to 1 Ru (×3)", 0.0], ["Zn to 2 Ru; O to 1 Ru (×2); C to 1 Ru (×3)", 0.02]], "structure_Å": "Zn1 0.00 0.00 2.34; C2 0.49 1.56 3.45; H3 0.03 1.34 4.43; H4 0.01 2.47 3.05; C5 2.00 1.67 3.53; H6 2.45 1.84 2.52; H7 2.31 2.54 4.14; H8 2.47 0.78 3.95; O9 -1.20 -1.58 2.14; C10 -0.80 -2.89 2.14; C11 0.56 -3.41 2.14; H12 0.66 -4.41 2.57; C13 1.82 -2.65 2.05; O14 1.68 -1.27 1.95; C15 2.80 -2.97 3.18; F16 3.01 -4.31 3.31; F17 4.00 -2.37 3.01; F18 2.31 -2.53 4.38; C19 -1.79 -3.69 2.98; F20 -3.08 -3.48 2.55; F21 -1.75 -3.31 4.27; F22 -1.58 -5.03 2.95; Ru(s) -1.64 -1.06 0.06; Ru(s) 1.14 -1.01 -0.04; Ru(s) -0.31 1.36 0.01; Ru(s) -0.33 -3.45 0.09; Ru(s) 2.40 -3.35 0.06"}, "run_times": ["a search for a fragment's poses with the learned potential PET-MAD (122 atoms): 1,154 s on 16 vCPUs (AMD EPYC).", "relaxations with a learned potential, and not DFT (122 atoms): 46 s on one shared H100.", "rev-vdW-DF2 relaxation of a slab, 5 runs (100 to 122 atoms): 82 to 977 s each on 16 vCPUs (AMD EPYC, Intel Xeon).", "rev-vdW-DF2 single point on a slab, with a search for lower electronic states, 3 runs (100 to 122 atoms): 47 to 1,231 s each on 16 vCPUs (AMD EPYC, Intel Xeon).", "r²SCAN+rVV10 single point on a slab, with a search for lower electronic states, 2 runs (100 to 122 atoms): 266 to 562 s each on 16 vCPUs (AMD EPYC).", "optB88-vdW single point on a slab, with a search for lower electronic states, 2 runs (100 to 122 atoms): 78 to 158 s each on 16 vCPUs (AMD EPYC).", "RPBE single point on a slab, with a search for lower electronic states, 2 runs (100 to 122 atoms): 54 to 145 s each on 16 vCPUs (AMD EPYC, Intel Xeon).", "rev-vdW-DF2 force constants of an adsorbate by finite differences in the DFT code, 4 runs (122 atoms): 1,619 to 4,801 s each on 16 vCPUs (AMD EPYC, Intel Xeon)."]}